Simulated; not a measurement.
{"formula": "Co2As2O7", "space_group": "P1", "property": "altermagnetism and spin splitting", "method": {"name": "r²SCAN+U (U = 2.3 eV on Co)", "program": "dft", "known_error": "Its classing of a given order agreed with a second analysis for all 137 antiferromagnets in our tests, so it is as sure as the calculated order and structure."}, "notes": ["The remaining notes are on the crystal's structure and ground state.", "The crystal's structure is within 0.1 Å of space group P-1.", "In our tests on oxides, the gap in r²SCAN with a U missed measured ones by 0.5 eV on average, and was about as often too wide as too narrow.", "r²SCAN+U can choose the wrong magnetic order, or give one to a crystal that really has none."], "values": {"is_altermagnet": false, "largest_spin_moment_within_a_sphere_μB": 2.63}, "structure": {"cell": {"a": 6.548, "b": 6.721, "c": 6.724, "alpha": 78.94, "beta": 70.34, "gamma": 70.32}, "sites": [["Co", "1a", 0, 0, 0], ["Co", "1a", 0.0049, 0.6166, 0.3827], ["Co", "1a", 0.5, 0.5014, 0.4991], ["Co", "1a", 0.5081, 0.1153, 0.8823], ["As", "1a", 0.0416, 0.5021, 0.8949], ["As", "1a", 0.4775, 0.6001, 0.9869], ["As", "1a", 0.5199, 0.0171, 0.3961], ["As", "1a", 0.9573, 0.1159, 0.4892], ["O", "1a", 0.0144, 0.6755, 0.0595], ["O", "1a", 0.1292, 0.5782, 0.6345], ["O", "1a", 0.1432, 0.2421, 0.9674], ["O", "1a", 0.2313, 0.1154, 0.463], ["O", "1a", 0.3708, 0.5368, 0.2468], ["O", "1a", 0.3862, 0.8592, 0.9157], ["O", "1a", 0.4457, 0.4493, 0.8316], ["O", "1a", 0.5613, 0.165, 0.5475], ["O", "1a", 0.6125, 0.7577, 0.4642], ["O", "1a", 0.6276, 0.0769, 0.1359], ["O", "1a", 0.7661, 0.5044, 0.9287], ["O", "1a", 0.8574, 0.3767, 0.4186], ["O", "1a", 0.8692, 0.0427, 0.7507], ["O", "1a", 0.991, 0.9415, 0.3229]], "relaxed_in": "r²SCAN+U (U = 2.3 eV on Co)", "starting_structure": "a calculated one from the Materials Project"}, "ground_state": {"method": "r²SCAN+U", "program": "dft", "energy_above_hull_meV_per_atom": 20, "magnetic_order": "antiferromagnetic"}, "notes_on_the_results": {"notes": ["In the calculated order, spins are opposed in all of the Co1–Co2 pairs at 3.27 Å and in all of the Co3–Co4 pairs at 3.29 Å. An element's sites are numbered as they come in the structure. The real crystal's pattern can be another.", "It isn't an altermagnet, since a translation takes one spin's atoms to the other's, which makes the two spins' bands the same at every k-point. None of the orders that were searched is one.", "The remaining notes are on the crystal's structure and ground state.", "Another structure of this formula, a measured one (COD 2104872) in space group P-1 too but with its atoms arranged differently, lies 6 meV per atom below the crystal."]}}